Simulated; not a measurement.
{"formula": "Cd4Be3Si3O12Te", "space_group": "P-43n", "property": "elastic stiffness", "method": {"name": "r²SCAN, from the stresses under strains of about 1% with the atoms relaxed, at 0 K", "program": "dft", "known_error": "In our tests of r²SCAN on semiconductors and insulators without moments, the bulk modulus was typically 6% from the measured one (167 crystals), and the shear modulus 4%, mostly too high (57)."}, "notes": ["The constants are the independent ones, in Voigt's notation.", "The first three moduli are a polycrystal's, as Hill's means of Reuss's and Voigt's bounds, and they give the sound speeds and the Debye temperature. The hydrostatic bulk modulus is a single crystal's, in the limit of zero pressure. The minimum conductivity is Cahill's estimate of what vibrations alone would carry in the same solid fully disordered, at high temperature, and isn't the crystal's.", "An elastically stable crystal can still have unstable vibrations.", "The values leave out spin–orbit coupling.", "The remaining notes are on the crystal's structure and ground state.", "The gap in r²SCAN is typically 20 to 30% too narrow, by our tests.", "With spin–orbit coupling a gap in r²SCAN is usually too narrow, so it needn't be nearer the real one than the gap without."], "caution": "The crystal's structure or ground state is in some doubt; see the notes after the results.", "structure": {"cell": {"a": 8.591}, "sites": [["Cd", "8e", 0.1857, 0.1857, 0.1857], ["Be", "6c", 0.25, 0.5, 0], ["Si", "6d", 0.25, 0, 0.5], ["O", "24i", 0.0626, 0.3538, 0.6464], ["Te", "2a", 0, 0, 0]], "relaxed_in": "r²SCAN", "starting_structure": "a calculated one from the Materials Project"}, "values": {"bulk_modulus_GPa": 121, "shear_modulus_GPa": 43.8, "young_modulus_GPa": 117, "poisson_ratio": 0.34, "elastically_stable": true, "elastic_constants_GPa": {"C11": 168, "C12": 98.0, "C44": 51.0}, "density_g_per_cm3": 4.61, "hydrostatic_bulk_modulus_GPa": 121, "bulk_modulus_bounds_GPa": [121, 121], "shear_modulus_bounds_GPa": [43.0, 44.6], "universal_anisotropy_index": 0.18, "bulk_over_shear_modulus": 2.77, "young_moduli_along_x_y_z_GPa": [95.7, 95.7, 95.7], "linear_compressibilities_along_x_y_z_per_TPa": [2.75, 2.75, 2.75], "longitudinal_sound_speed_km_per_s": 6.24, "transverse_sound_speed_km_per_s": 3.08, "mean_sound_speed_km_per_s": 3.46, "debye_temperature_K": 430, "minimum_lattice_thermal_conductivity_W_per_m_K": 1.2}, "ground_state": {"method": "r²SCAN", "program": "dft", "energy_above_hull_meV_per_atom": 0, "magnetic_order": "none"}, "notes_on_the_results": {"notes": ["The remaining notes are on the crystal's structure and ground state.", "The ground state's band edges weren't searched for again with spin–orbit coupling, so its gap with that may be too wide."]}, "run_times": {"this_property": ["r²SCAN relaxation in a fixed cell for the elastic constants, 3 runs (46 atoms, 32 k-points): from 17 s (2 steps) to 45 s (5 steps) on 16 vCPUs, summing to 1.7 min."]}}